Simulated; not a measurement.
{"material": "amorphous Zr₆₉W₂₁Ta₁₀ oxide", "family": "optical oxide films and glasses", "design": {"base": "Zr", "second": "Ta", "second_percent": 10, "third": "W", "third_percent": 21, "fourth": null, "fourth_percent": 0}, "nominal_atomic_percent": {"O": 69.33, "Ta": 3.07, "W": 6.44, "Zr": 21.17}, "method": "One cell of this glass, which learned potentials quenched from the melt and DFT then relaxed. One cell's values scatter about the glass's. Springs kept the hot anions from pairing. So fast a quench leaves more disorder than a real glass has, and the composition may really crystallise or unmix. VASP then calculated the cells in r²SCAN+rVV10 at one k-point, without spin. A cell counts as relaxed if no force is over 0.15 eV/Å. A learned potential proposes how the ions follow a strain or a field, and directions in which it slides are pinned. That can leave one cell's modulus a fifth too high. The moduli are Voigt's averages, an upper bound. Neighbours are counted within 1.32 times the cation's usual distance to its three nearest anions, and their means are over the cations. The mean bond length averages each kind of bond's median. The formation energy is from the elements' crystals and molecules, whose runs had their own cutoff and k-meshes, with no correction. The electrons' responses are plain r²SCAN's. The spectrum is of independent electrons on a finer mesh, with the empty bands raised by HSE06's shift. Tauc's line is fitted where α is 30,000 to 200,000 per cm, and no gap is given where it ends well below the cells' lowest transitions. The index is at 633 nm, from ε∞ in a finite field, with that spectrum's dispersion.", "check_against_measurements": {"summary": "Against measurements on dense films and bulk glasses of oxides and oxynitrides, this method's mean error, and its root-mean-square error in a change, were: density 1% low and 5% (45 cases); Young's modulus 18% low and 21% (29 cases); index 1% high and 3% (34 cases); dielectric constant κ 3% low and 37% (76 cases); Tauc gap 13% low and 23% (31 cases, and 1 with no value). Over amorphous materials of all sorts, they were 1% high and 2% for 50 bond lengths, and 1% high and 13% for 53 coordination numbers. No formation energy or thermal conductivity was compared.", "properties": {"density": {"bar": "met", "least_change_taken_as_resolved": "12%"}, "Young's modulus": {"bar": "missed, with an error in a change of 21% (23% among films), against a bar of 11% and 64% for predicting no change", "least_change_taken_as_resolved": "26%"}, "refractive index": {"bar": "missed, with an error in a change of 4.1% among films, against a bar of 3.5% and 19% for predicting no change", "least_change_taken_as_resolved": "7%"}, "dielectric constant κ": {"bar": "missed, with an error in a change of 37% (45% among films), against a bar of 15% and 90% for predicting no change", "least_change_taken_as_resolved": "57%"}, "Tauc gap": {"bar": "missed, with an error in a change of 23%, against a bar of 9% and 39% for predicting no change", "least_change_taken_as_resolved": "26%"}, "mean bond length": {"bar": "missed, with an error in a change of 2.7% among films, against a bar of 2% and 22% for predicting no change", "least_change_taken_as_resolved": "4%"}, "mean coordination number": {"bar": "missed, with an error in a change of 13% (15% among films), against a bar of 10% and 69% for predicting no change", "least_change_taken_as_resolved": "17%"}}}, "known_limit": "In the comparison with measurements, five of nine films with much La or Zr had a calculated κ of 1.6 to 1.8 times the measured one, though two of LaLuO₃ had a third too little. So a rise in κ that comes from adding either may not be real.", "atoms_in_the_cell": {"O": 70, "Ta": 2, "W": 7, "Zr": 22}, "density_g_per_cm3": 6.094, "youngs_modulus_gpa": 98.412, "mean_coordination": 6.258, "mean_bond_length_angstrom": 2.078, "formation_energy_ev_per_atom": -3.221, "static_dielectric_constant": 26.544, "refractive_index": 2.18, "tauc_gap_ev": 3.918, "bulk_modulus_gpa": 84.495, "shear_modulus_gpa": 37.681, "electronic_dielectric_constant": 4.545, "hse06_gap_between_levels_at_gamma_ev": 4.269, "failures": [], "structure_from_the_learned_potential": {"cubic_cell_side_angstrom": 11.016, "positions_angstrom": {"O": [[6.283, 1.844, 8.136], [4.929, 2.935, 10.464], [8.633, 6.23, 3.587], [2.35, 3.523, 7.342], [4.255, 5.29, 9.466], [3.232, 1.232, 0.991], [6.032, 4.292, 3.865], [10.468, 1.743, 0.726], [1.51, 9.982, 1.974], [9.304, 3.985, 1.382], [0.926, 10.851, 10.729], [4.44, 0.294, 9.7], [3.709, 7.741, 7.947], [3.364, 3.641, 4.55], [5.421, 10.263, 6.789], [6.674, 4.861, 0.648], [0.229, 5.229, 6.885], [1.276, 3.02, 2.342], [1.335, 8.095, 6.866], [8.523, 0.075, 1.569], [7.595, 2.722, 10.016], [9.705, 7.02, 1.17], [3.824, 9.122, 1.462], [0.444, 5.539, 1.954], [7.993, 2.298, 6.303], [5.391, 2.02, 5.777], [6.874, 10.418, 8.922], [6.762, 5.077, 8.585], [3.306, 9.753, 4.759], [10.975, 5.254, 4.457], [0.491, 10.347, 5.422], [8.585, 3.677, 4.169], [7.284, 2.614, 2.295], [1.358, 7.456, 3.768], [0.161, 2.327, 5.696], [9.804, 3.497, 8.07], [0.2, 10.781, 8.053], [3.904, 4.218, 1.639], [2.146, 1.083, 3.779], [8.338, 8.076, 9.957], [5.962, 6.511, 5.735], [8.627, 7.838, 7.164], [7.396, 8.66, 1.553], [1.014, 7.654, 10.73], [6.626, 0.731, 0.263], [7.692, 8.742, 4.783], [10.235, 7.622, 5.26], [5.76, 9.036, 10.864], [4.726, 6.8, 0.631], [5.68, 9.507, 3.08], [9.136, 0.606, 9.768], [0.799, 2.172, 9.092], [6.285, 6.627, 2.672], [10.859, 8.364, 8.737], [3.168, 1.208, 6.163], [9.856, 9.162, 2.895], [4.907, 4.15, 6.889], [2.959, 9.276, 9.607], [8.951, 10.5, 6.736], [4.876, 1.462, 3.389], [8.424, 5.202, 6.636], [0.795, 4.169, 10.675], [9.81, 6.048, 9.608], [9.867, 9.441, 0.126], [10.387, 0.845, 3.414], [7.009, 0.331, 4.643], [3.254, 6.085, 5.705], [1.773, 6.026, 8.798], [6.154, 7.574, 8.428], [4.088, 7.34, 3.14]], "Ta": [[4.874, 4.962, 0.192], [1.825, 7.851, 8.754]], "W": [[0.166, 3.939, 1.297], [5.779, 1.525, 9.872], [3.661, 2.976, 6.204], [10.926, 0.704, 9.489], [5.551, 8.134, 1.732], [0.62, 0.923, 4.676], [10.217, 7.602, 10.585]], "Zr": [[6.906, 2.433, 4.376], [7.78, 9.871, 3.249], [7.731, 9.881, 10.783], [4.872, 6.066, 7.714], [7.231, 0.288, 6.909], [10.424, 7.11, 3.171], [10.633, 10.684, 1.597], [3.36, 2.437, 2.527], [10.334, 9.047, 6.808], [5.026, 9.267, 8.75], [8.047, 6.629, 8.594], [0.718, 4.224, 8.547], [8.001, 6.937, 5.407], [8.407, 2.044, 0.739], [1.248, 6.441, 5.63], [4.734, 5.824, 4.312], [7.557, 4.8, 2.518], [4.692, 0.113, 4.971], [7.804, 3.431, 8.044], [9.896, 4.042, 5.689], [2.696, 8.817, 3.22], [2.888, 10.46, 0.302]]}}, "structure_relaxed_by_dft": {"cubic_cell_side_angstrom": 10.917, "positions_angstrom": {"O": [[6.13, 1.78, 8.019], [4.858, 2.985, 10.385], [8.66, 6.03, 3.642], [1.811, 3.939, 6.73], [4.071, 5.406, 9.44], [3.296, 1.246, 0.949], [6.1, 4.313, 3.903], [10.461, 1.888, 0.743], [1.517, 9.777, 1.896], [9.241, 4.009, 1.272], [0.967, 10.886, 10.628], [4.402, 0.296, 9.595], [3.651, 7.774, 7.787], [3.418, 3.767, 4.395], [5.342, 10.161, 6.654], [6.728, 5.02, 0.494], [10.627, 5.388, 6.954], [1.447, 2.988, 2.262], [1.297, 8.033, 6.76], [8.538, 0.191, 1.67], [7.464, 2.709, 9.882], [9.639, 6.944, 1.232], [3.83, 9.13, 1.577], [0.435, 5.434, 2.023], [7.717, 2.235, 6.163], [4.888, 1.88, 5.624], [6.856, 10.29, 8.82], [6.524, 4.995, 8.489], [3.304, 9.58, 4.782], [0.144, 4.993, 4.522], [0.591, 10.153, 5.37], [8.595, 3.457, 3.994], [7.148, 2.734, 2.117], [1.414, 7.225, 3.928], [10.847, 2.103, 5.649], [9.597, 3.303, 7.975], [0.285, 10.692, 7.956], [4.062, 4.318, 1.714], [2.606, 1.049, 3.874], [8.233, 7.953, 9.957], [5.866, 6.375, 5.73], [8.512, 7.65, 7.153], [7.38, 8.649, 1.585], [1.046, 7.444, 10.59], [6.603, 0.73, 0.253], [7.642, 8.633, 4.811], [10.103, 7.455, 5.237], [5.711, 9.039, 10.831], [4.723, 6.836, 0.631], [5.675, 9.505, 3.151], [9.13, 0.643, 9.767], [0.888, 2.263, 8.908], [6.298, 6.624, 2.69], [10.733, 8.303, 8.683], [2.39, 1.439, 6.331], [9.854, 9.108, 2.941], [4.434, 3.872, 7.202], [2.917, 9.2, 9.53], [8.928, 10.404, 6.685], [5.107, 1.498, 3.196], [8.134, 4.957, 6.484], [0.872, 4.225, 10.56], [9.708, 5.936, 9.55], [9.842, 9.341, 0.157], [0.004, 0.856, 3.351], [6.978, 0.313, 4.625], [3.352, 5.993, 5.782], [1.757, 5.981, 8.39], [6.025, 7.499, 8.398], [4.071, 7.295, 3.095]], "Ta": [[4.892, 4.993, 0.14], [1.793, 7.819, 8.626]], "W": [[0.234, 3.849, 1.256], [5.716, 1.559, 9.798], [3.357, 2.996, 6.067], [10.906, 0.788, 9.333], [5.515, 8.127, 1.726], [0.999, 0.874, 4.875], [10.136, 7.509, 10.536]], "Zr": [[6.806, 2.411, 4.213], [7.822, 9.773, 3.284], [7.715, 9.816, 10.697], [4.677, 6.01, 7.581], [7.167, 0.228, 6.826], [10.413, 6.986, 3.242], [10.626, 10.659, 1.648], [3.477, 2.458, 2.469], [10.225, 8.886, 6.728], [4.961, 9.221, 8.593], [7.854, 6.528, 8.607], [0.471, 4.297, 8.453], [7.877, 6.784, 5.382], [8.375, 2.088, 0.683], [1.264, 6.108, 5.836], [4.661, 5.732, 4.209], [7.554, 4.807, 2.397], [4.743, 10.892, 4.657], [7.595, 3.387, 7.866], [9.774, 3.888, 5.59], [2.594, 8.663, 3.265], [2.923, 10.37, 0.303]]}}, "run_times": ["melt and quench on the learned potential PET-MAD-S 1.6 (with VASP's single points, to correct its pressure), 6 runs (98 to 101 atoms): 4,093 to 5,142 s each on 4 vCPUs (Intel Xeon).", "r²SCAN+rVV10 relaxation in VASP, 6 runs (98 to 101 atoms): 367 to 2,716 s each on 16 vCPUs (AMD EPYC, Intel Xeon).", "r²SCAN response to a field in VASP, 4 runs (98 to 101 atoms): 2,318 to 3,591 s each on 16 vCPUs (AMD EPYC).", "r²SCAN+rVV10 force constants in VASP, 4 runs (98 to 101 atoms): 529 to 692 s each on 16 vCPUs (AMD EPYC, Intel Xeon).", "r²SCAN+rVV10 elastic constants in VASP, 6 runs (98 to 101 atoms): 1,073 to 1,314 s each on 16 vCPUs (AMD EPYC).", "HSE06 levels in VASP, 4 runs (98 to 101 atoms): 176 to 303 s each on 16 vCPUs (AMD EPYC, Intel Xeon).", "r²SCAN optical spectrum in VASP, 4 runs (98 to 101 atoms): 835 to 2,185 s each on 16 vCPUs (AMD EPYC, Intel Xeon)."]}